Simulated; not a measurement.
{"about": "The threshold displacement energy is the least kinetic energy that one atom of a crystal has to be given for a defect to be left behind. It decides which ions and electrons damage the crystal in plasma etching, ion implantation and electron microscopy, and it depends strongly on the direction of the kick.", "case": "Se, bonded to 3 W, in WSe2 (2H structure), kicked in one direction (random direction 1, along [−1 0.24 0.76 0.03], 38° from pointing at a bonded neighbour)", "series": ["Displacing Se, bonded to 3 W, in WSe2 (2H structure), as the kick's direction (indexed in hexagonal axes) changes", "Displacing an atom X, bonded to 3 A, in crystals AX2 of the 2H structure, with the kick's direction fixed (random direction 1, along [−1 0.24 0.76 0.03], 38° from pointing at a bonded neighbour), as the crystal changes"], "method": "Born–Oppenheimer molecular dynamics in r²SCAN, in VASP (plane waves to 300 eV, the PAW files W_sv, Se, the Γ point alone, no spin, and Gaussian smearing of 0.1 eV), in a cell of 150 atoms at the lattice constants of r²SCAN+rVV10. One atom of the relaxed crystal is given the kick, and our own velocity Verlet integrator moves the atoms on VASP's forces. Friction on the half of the atoms that lie farthest from the kick stands in for the rest of the crystal. A trajectory ends once every atom is back on a site of its own element, though not necessarily its first one, or once the damage has stopped changing. What is left is then relaxed, and counts as damage if an atom is still out of place and the cell lies over 0.5 eV above the perfect one. The kick is raised in strides of 20%, or more while no atom gets far, and the first stride that leaves damage is halved. Where an atom first went over 1.8 bonds and came back, at under two thirds of the threshold, the kicks 9.5% on either side are tried too. This is the bulk crystal, in which the next layer stops an atom that would leave a monolayer.", "limits": "The nuclei are classical and start at rest, with no thermal or zero-point motion, which would blur the threshold. The electrons stay in their lowest state without spin, so excited states and doping play no part. The cell as a whole is neutral, though a vacancy and an interstitial in it can take opposite charges. Damage counts as lasting if it's still there at the end, however small the barrier to its healing, so much of it may not survive at room temperature. A stronger kick doesn't always leave more damage, and a narrow window of damage can be missed between the kicks that were tried, or below them.", "tests_of_the_method": "The cell's size, the friction and the rules for ending a trajectory were tested without DFT, on 180 thresholds in eight classical models of Si, diamond, SiC, GaN, CdTe, quartz and MgO, against longer runs in cells of about 4,000 atoms with no friction, and with the damage relaxed in both. Of the thresholds for any damage, 60% were the same and 86% within 20%, but 8% differed by over a factor of 1.5, and those for a vacancy and an interstitial did about as well. In the same models a search in steps of 9.5% found a lower window of damage in a tenth of the cases, a median 30% lower. The PAW files' errors at short range are from two free atoms' energy in r²SCAN, in VASP at 400 eV, less that with all electrons, in PySCF. Of 24 relaxed vacancy–interstitial pairs that were drawn at random (in Al2O3, AlN, GaAs, Ge, MgO, Si3N4, SiC, SiGe, SiO2), and run for 0.5 ps at about 250 K, 24 lasted. ", "lab_check": "In crystals of this sort these thresholds haven't been checked against measurements. In oxides, the same method's least thresholds for O came out 60% and 72% under two measured ones.", "crystal_in_r²SCAN": {"name": "WSe2 (2H structure)", "axes_in_which_directions_are_indexed_Å": {"a": [3.305, 0.0, 0.0], "b": [-1.653, 2.863, 0.0], "c": [0.0, 0.0, 13.18]}, "volume_per_atom_Å³": 20.78, "masses_Da": {"W": 183.84, "Se": 78.97}, "shortest_distance_between_the_supercell's_images_Å": 15.8, "the_struck_atom's_bonds_Å": {"W": [2.53, 2.53, 2.53]}, "note": "The cell, and so its axes and volume, are r²SCAN+rVV10's.", "the_struck_atom's_Bader_charge": -0.55, "mean_Bader_charges": {"W": 1.09, "Se": -0.55}}, "direction": {"name": "random direction 1, along [−1 0.24 0.76 0.03], 38° from pointing at a bonded neighbour", "unit_vector": [-0.954, -0.29, 0.073], "atoms_near_its_line": [{"element": "W", "ahead_Å": 1.97, "aside_Å": 1.59}, {"element": "Se", "ahead_Å": 2.41, "aside_Å": 2.26}, {"element": "Se", "ahead_Å": 3.15, "aside_Å": 0.99}]}, "threshold_displacement_energy_in_r²SCAN": {"for_any_lasting_damage": {"eV": 26.0, "between_eV": [24.8, 27.1]}, "for_a_vacancy_and_an_interstitial": {"eV": 26.0, "between_eV": [24.8, 27.1]}, "about": "Each is the middle of the two kicks that it lies between. The second needs an empty site: one that is left over when as many sites as possible are each given an atom of their own, within 0.8 of their shortest bond, or 0.65 for an atom of another element that has a nearer site. The second is usually sought up to three times the first, or 153 eV. The first also counts switched bonds and swapped atoms, if they cost over 0.5 eV. Either counts damage among any of the crystal's elements, and not only the struck one."}, "kicks_tried_in_r²SCAN": [{"kick_eV": 6.91, "outcome": "no damage: the crystal healed", "farthest_move_of_the_struck_atom_Å": 1.09, "most_kinetic_energy_of_another_atom_eV": 1.1, "fs": 168, "steps": 33, "drift_in_energy_as_percent_of_the_kick": 0.2}, {"kick_eV": 11.9, "outcome": "no damage: the crystal healed", "farthest_move_of_the_struck_atom_Å": 1.93, "most_kinetic_energy_of_another_atom_eV": 1.8, "fs": 271, "steps": 56, "drift_in_energy_as_percent_of_the_kick": -0.9}, {"kick_eV": 14.3, "outcome": "no damage: the crystal healed", "farthest_move_of_the_struck_atom_Å": 2.48, "most_kinetic_energy_of_another_atom_eV": 2.1, "fs": 523, "steps": 98, "drift_in_energy_as_percent_of_the_kick": -1.2}, {"kick_eV": 17.2, "outcome": "no damage: the crystal healed", "farthest_move_of_the_struck_atom_Å": 2.85, "most_kinetic_energy_of_another_atom_eV": 2.4, "fs": 457, "steps": 90, "drift_in_energy_as_percent_of_the_kick": -1.0}, {"kick_eV": 20.6, "outcome": "no damage: the crystal healed", "farthest_move_of_the_struck_atom_Å": 3.18, "most_kinetic_energy_of_another_atom_eV": 3.3, "fs": 435, "steps": 94, "drift_in_energy_as_percent_of_the_kick": -1.3}, {"kick_eV": 24.8, "outcome": "no damage: the crystal healed", "farthest_move_of_the_struck_atom_Å": 3.61, "most_kinetic_energy_of_another_atom_eV": 5.2, "fs": 599, "steps": 117, "drift_in_energy_as_percent_of_the_kick": -1.3}, {"kick_eV": 27.1, "outcome": "damage (empty sites: 1 Se; atoms between sites or sharing one: 1 Se)", "farthest_move_of_the_struck_atom_Å": 7.15, "most_kinetic_energy_of_another_atom_eV": 6.3, "stored_energy_eV": 6.87, "fs": 1222, "steps": 194, "drift_in_energy_as_percent_of_the_kick": -2.2}, {"kick_eV": 29.7, "outcome": "damage (empty sites: 1 Se; atoms between sites or sharing one: 1 Se)", "farthest_move_of_the_struck_atom_Å": 5.68, "most_kinetic_energy_of_another_atom_eV": 7.5, "stored_energy_eV": 6.86, "fs": 1001, "steps": 164, "drift_in_energy_as_percent_of_the_kick": -1.3}], "course_of_the_weakest_damaging_kick_in_r²SCAN": {"kick_eV": 27.1, "columns": ["fs", "the struck atom's distance from its site, Å", "its kinetic energy, eV", "the cell's potential energy, eV"], "rows": [[5.48, 0.44, 25.7, 1.39], [8.34, 0.67, 23.66, 3.39], [12.93, 1.0, 18.98, 7.8], [18.13, 1.32, 14.42, 11.21], [28.34, 1.8, 9.89, 11.56], [42.79, 2.27, 8.2, 9.78], [61.49, 2.87, 5.13, 15.37], [93.31, 3.57, 1.14, 20.31], [141.98, 3.88, 1.41, 19.76], [206.88, 3.73, 0.62, 17.71], [311.6, 3.86, 0.36, 17.99], [463.81, 5.14, 0.53, 14.13], [697.46, 5.95, 0.28, 13.94], [1042.46, 7.03, 0.01, 11.87]], "highest_potential_energy": {"eV": 20.35, "as_percent_of_the_kick": 75, "fs": 99.5, "the_struck_atom's_distance_from_its_site_Å": 3.65}, "most_kinetic_energy_of_another_atom": {"element": "Se", "eV": 6.25, "fs": 40.3}, "closest_approaches_Å": {"Se–Se": 1.82, "Se–W": 1.87, "W–W": 2.73}, "error_of_the_PAW_files_for_two_free_atoms_that_close_as_percent_of_the_kick": {"Se–Se": 0.1, "Se–W": -0.1}}, "what_it_leaves_in_r²SCAN": {"kick_eV": 27.1, "the_struck_atom_ends": "between sites, 7.6 Å from its start", "empty_sites": [{"element": "Se", "from_the_struck_atom's_site_Å": 0.0}], "atoms_out_of_place": 1, "those_atoms": [{"atom": "the struck Se (number 2)", "moved_Å": 7.63, "nearest_site": "Se", "from_that_site_Å": 1.88, "from_the_nearest_empty_site_or_its_periodic_image_Å": 7.63, "neighbours_Å": [["Se", 2.32], ["Se", 2.32]]}], "atoms_that_took_a_like_atom's_site": 0, "stored_energy_eV": 6.87, "stored_as_percent_of_the_kick": 25}, "energies_by_method": {"about": "Single points in VASP, without spin, on the r²SCAN structures from the kick of 27.1 eV, each less the perfect cell's energy in the same method. They show how far the methods agree on the energies behind the threshold, and aren't thresholds themselves.", "potential_energy_of_its_highest_frame": {"r²SCAN": {"eV": 20.35}, "PBEsol": {"eV": 18.85, "percent_over_r²SCAN": -7.4}, "RPBE": {"eV": 19.34, "percent_over_r²SCAN": -4.9}, "HSE06": {"eV": 21.03, "percent_over_r²SCAN": 3.3}, "with_other_settings": {"r²SCAN on four k-points": {"eV": 20.38, "percent_over_r²SCAN": 0.1}}, "the_methods_agree_on_its_sign": true}, "energy_stored_in_the_relaxed_damage": {"r²SCAN": {"eV": 6.87}, "PBEsol": {"eV": 6.27, "percent_over_r²SCAN": -8.7}, "RPBE": {"eV": 6.68, "percent_over_r²SCAN": -2.7}, "HSE06": {"eV": 6.91, "percent_over_r²SCAN": 0.5}, "with_other_settings": {"r²SCAN on four k-points": {"eV": 6.89, "percent_over_r²SCAN": 0.3}}, "the_methods_agree_on_its_sign": true}, "spin": "In r²SCAN, a start from parallel moments on the atoms around the damage finds no lower state with spin."}, "projectiles_from_r²SCAN's_threshold_for_any_damage": {"about": "The least energy with which each could hand a free atom of this element 26.0 eV, in one head-on collision. These aren't a real ion's thresholds: it loses energy on its way in and pushes on several atoms at once, but in a compound can hand on more by way of another element's atom.", "ions_eV": {"H": 522.0, "He": 142.0, "B": 61.4, "F": 41.6, "Ar": 29.1, "As": 26.0, "Xe": 27.7}, "electron_keV": 592.0}, "structures": {"about": "Lengths are in Å, positions are Cartesian, and atoms are counted from 0.", "primitive_cell": {"symbols": ["W", "W", "Se", "Se", "Se", "Se"], "cell": [[3.3054, 0.0, 0.0], [-1.6527, 2.8625, 0.0], [0.0, 0.0, 13.1797]], "positions": [[0.0, 1.9084, 3.2949], [1.6527, 0.9542, 9.8848], [0.0, 1.9084, 8.2177], [1.6527, 0.9542, 4.962], [1.6527, 0.9542, 1.6278], [0.0, 1.9084, 11.5519]]}, "struck_atom_of_the_primitive_cell": 2, "supercell_in_primitive_vectors": [[3, 2, -1], [2, 3, 1], [5, 0, 0]], "struck_atom_of_the_supercell": {"number": 2, "starts_at": [0.0, 1.908, 8.22]}, "supercell_after_the_kick_of_27.1_eV": {"symbols": ["W", "W", "Se", "Se", "Se", "Se", "W", "W", "Se", "Se", "Se", "Se", "W", "W", "Se", "Se", "Se", "Se", "W", "W", "Se", "Se", "Se", "Se", "W", "W", "Se", "Se", "Se", "Se", "W", "W", "Se", "Se", "Se", "Se", "W", "W", "Se", "Se", "Se", "Se", "W", "W", "Se", "Se", "Se", "Se", "W", "W", "Se", "Se", "Se", "Se", "W", "W", "Se", "Se", "Se", "Se", "W", "W", "Se", "Se", "Se", "Se", "W", "W", "Se", "Se", "Se", "Se", "W", "W", "Se", "Se", "Se", "Se", "W", "W", "Se", "Se", "Se", "Se", "W", "W", "Se", "Se", "Se", "Se", "W", "W", "Se", "Se", "Se", "Se", "W", "W", "Se", "Se", "Se", "Se", "W", "W", "Se", "Se", "Se", "Se", "W", "W", "Se", "Se", "Se", "Se", "W", "W", "Se", "Se", "Se", "Se", "W", "W", "Se", "Se", "Se", "Se", "W", "W", "Se", "Se", "Se", "Se", "W", "W", "Se", "Se", "Se", "Se", "W", "W", "Se", "Se", "Se", "Se", "W", "W", "Se", "Se", "Se", "Se"], "cell": [[6.6108, 5.7251, -13.1797], [1.6527, 8.5876, 13.1797], [16.5269, 0.0, 0.0]], "positions": [[0.0, 1.91, 3.26], [1.53, 1.01, 9.98], [-4.12, -4.3, 6.6], [1.65, 0.95, 4.94], [1.67, 0.97, 1.61], [0.01, 1.91, 11.75], [3.31, 1.91, 3.28], [4.92, 0.95, 9.88], [3.18, 1.91, 8.27], [4.96, 0.96, 4.96], [4.97, 0.96, 1.63], [3.28, 1.87, 11.59], [1.64, 4.77, 3.24], [3.26, 3.79, 9.95], [1.59, 4.71, 8.31], [3.31, 3.84, 4.92], [3.31, 3.8, 1.61], [1.61, 4.71, 11.63], [6.61, 1.91, 3.29], [8.25, 0.95, 9.89], [6.58, 1.91, 8.22], [8.28, 0.94, 4.94], [8.26, 0.98, 1.61], [6.58, 1.89, 11.55], [4.97, 4.78, 3.25], [6.59, 3.8, 9.9], [4.91, 4.79, 8.29], [6.6, 3.84, 4.95], [6.63, 3.8, 1.62], [4.95, 4.71, 11.6], [3.31, 7.54, 3.09], [4.93, 6.67, 10.01], [3.27, 7.64, 8.4], [4.94, 6.72, 4.86], [5.01, 6.62, 1.51], [3.27, 7.54, 11.72], [9.92, 1.92, 3.28], [11.57, 0.94, 9.94], [9.94, 1.89, 8.24], [11.58, 0.91, 4.9], [11.56, 1.0, 1.58], [9.89, 1.91, 11.56], [8.27, 4.77, 3.29], [9.91, 3.81, 9.89], [8.24, 4.78, 8.25], [9.92, 3.82, 4.96], [9.93, 3.82, 1.63], [8.26, 4.73, 11.56], [6.61, 7.64, 3.18], [8.24, 6.67, 9.94], [6.57, 7.67, 8.34], [8.24, 6.71, 4.91], [8.31, 6.65, 1.59], [6.63, 7.56, 11.69], [5.02, 10.54, 3.03], [6.68, 9.5, 10.11], [4.98, 10.51, 8.7], [6.6, 9.58, 4.78], [6.69, 9.52, 1.47], [4.97, 10.51, 11.75], [13.23, 1.92, 3.26], [14.98, 1.01, 10.02], [13.32, 1.88, 8.3], [14.88, 0.93, 4.9], [14.88, 1.0, 1.57], [13.23, 1.9, 11.61], [11.57, 4.77, 3.3], [13.24, 3.79, 9.93], [11.59, 4.75, 8.24], [13.23, 3.81, 4.95], [13.21, 3.83, 1.62], [11.56, 4.76, 11.56], [9.93, 7.64, 3.27], [11.56, 6.67, 9.9], [9.89, 7.64, 8.27], [11.57, 6.69, 4.95], [11.58, 6.67, 1.62], [9.92, 7.62, 11.58], [8.29, 10.5, 3.18], [9.91, 9.55, 9.94], [8.21, 10.51, 8.34], [9.89, 9.56, 4.91], [9.97, 9.53, 1.58], [8.33, 10.52, 11.69], [6.62, 13.38, 3.18], [8.25, 12.43, 10.0], [6.62, 13.42, 8.36], [8.24, 12.4, 4.87], [8.3, 12.43, 1.55], [6.65, 13.43, 11.7], [14.88, 4.77, 3.28], [16.52, 3.68, 9.99], [14.93, 4.68, 8.28], [16.54, 3.82, 4.93], [16.51, 3.81, 1.6], [14.88, 4.74, 11.6], [13.22, 7.64, 3.28], [14.87, 6.65, 9.93], [13.23, 7.61, 8.24], [14.9, 6.7, 4.92], [14.85, 6.67, 1.6], [13.2, 7.62, 11.56], [11.58, 10.5, 3.27], [13.2, 9.53, 9.9], [11.54, 10.5, 8.24], [13.23, 9.55, 4.94], [13.21, 9.53, 1.6], [11.58, 10.51, 11.57], [9.93, 13.37, 3.25], [11.55, 12.42, 9.9], [9.82, 13.43, 8.3], [11.56, 12.41, 4.94], [11.59, 12.41, 1.61], [9.94, 13.4, 11.61], [16.53, 7.64, 3.21], [18.15, 6.64, 10.01], [16.54, 7.62, 8.31], [18.21, 6.71, 4.86], [18.12, 6.63, 1.51], [16.48, 7.61, 11.63], [14.87, 10.49, 3.24], [16.49, 9.53, 10.0], [14.89, 10.47, 8.26], [16.56, 9.56, 4.86], [16.45, 9.53, 1.51], [14.81, 10.51, 11.59], [13.23, 13.36, 3.29], [14.85, 12.4, 9.91], [13.2, 13.35, 8.22], [14.9, 12.4, 4.92], [14.86, 12.42, 1.6], [13.2, 13.37, 11.55], [18.1, 10.55, 3.08], [19.76, 9.49, 10.15], [18.19, 10.45, 8.4], [19.81, 9.53, 4.49], [19.81, 9.53, 1.43], [18.09, 10.52, 11.71], [16.54, 13.37, 3.24], [18.18, 12.39, 9.99], [16.55, 13.32, 8.27], [18.21, 12.37, 4.85], [18.15, 12.48, 1.49], [16.48, 13.38, 11.58], [19.84, 13.36, 3.18], [21.48, 12.51, 10.1], [19.86, 13.32, 8.33], [21.51, 12.38, 4.78], [21.5, 12.48, 1.45], [19.77, 13.41, 11.68]]}}, "run_times": ["r²SCAN+rVV10 relaxation of the crystal's own cell in VASP (6 atoms): 767 s on 16 vCPUs (AMD EPYC).", "r²SCAN relaxation in VASP (150 atoms): 704 s on 32 vCPUs (AMD EPYC).", "a leg of a r²SCAN trajectory in VASP, 10 runs (150 atoms): 1,974 to 7,290 s each on 32 vCPUs (AMD EPYC, Intel Xeon).", "r²SCAN relaxation after a trajectory, in VASP, 2 runs (150 atoms): 908 to 1,025 s each on 32 vCPUs (AMD EPYC).", "single points in VASP (r²SCAN, PBEsol, RPBE), 3 runs (150 atoms): 282 to 517 s each on 32 vCPUs (AMD EPYC, Intel Xeon).", "single point in VASP (r²SCAN), 4 runs (150 atoms): 258 to 1,301 s each on 32 vCPUs (AMD EPYC, Intel Xeon).", "single points in VASP (r²SCAN, HSE06), 3 runs (150 atoms): 3,413 to 5,209 s each on 32 vCPUs (AMD EPYC, Intel Xeon).", "r²SCAN single point in VASP, with Bader's charges by critic2 (150 atoms): 245 s on 32 vCPUs (AMD EPYC)."]}